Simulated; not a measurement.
{"formula": "MgAl2S4", "space_group": "R-3m", "property": "dielectric response", "method": {"name": "r²SCAN perturbation theory for the field, and r²SCAN+rVV10 finite displacements for the vibrations, at 0 K", "program": "dft", "known_error": "In our tests against measurements, in r²SCAN, electronic permittivities of main-group and closed-shell compounds were typically 4% too high (65 crystals), and static ones under 20 were 4% off (85, mostly measured at room temperature)."}, "notes": ["The indices and the reflectance, at normal incidence, hold well below the gap and above the vibrations, and the polarisability is by Clausius and Mossotti's relation. A single permittivity is a mean over directions, and the single index and the reflectance follow from the mean electronic permittivity. The principal indices are listed lowest first, and the birefringence is their spread.", "Tensors have x along a and y in the plane of a and b, and a Born tensor is that of the atom at its site's listed position, with a row for each direction of the field. An element's sites are numbered in the structure's order.", "The listed frequencies are harmonic, at Γ and transverse, with each degenerate set given once. Stability away from Γ wasn't calculated.", "The remaining notes are on the crystal's structure and ground state.", "The gap in r²SCAN+rVV10 is typically 20 to 30% too narrow, by our tests."], "structure": {"cell": {"a": 3.685, "c": 36.643}, "sites": [["Mg", "3a", 0, 0, 0], ["Al", "6c", 0, 0, 0.2369], ["S", "6c", 0, 0, 0.1224], ["S", "6c", 0, 0, 0.2957]], "relaxed_in": "r²SCAN+rVV10", "starting_structure": "a calculated one from the Materials Project"}, "values": {"static_permittivity": 7.7, "electronic_permittivity": 4.48, "ionic_permittivity": 3.22, "refractive_index": 2.12, "principal_refractive_indices": [2.081, 2.135, 2.135], "birefringence": 0.053, "reflectance_below_the_gap": 0.128, "electronic_polarisability_Å3_per_formula_unit": 18.4, "static_permittivity_tensor": [[8.65, 0, 0], [0, 8.65, 0], [0, 0, 5.79]], "electronic_permittivity_tensor": [[4.56, 0, 0], [0, 4.56, 0], [0, 0, 4.33]], "born_charges_e": [{"site": "Mg", "mean": 2.14, "tensor": [[2.25, 0, 0], [0, 2.25, 0], [0, 0, 1.93]]}, {"site": "Al", "mean": 2.49, "tensor": [[2.62, 0, 0], [0, 2.62, 0], [0, 0, 2.23]]}, {"site": "S1", "mean": -1.77, "tensor": [[-2.14, 0, 0], [0, -2.14, 0], [0, 0, -1.04]]}, {"site": "S2", "mean": -1.79, "tensor": [[-1.61, 0, 0], [0, -1.61, 0], [0, 0, -2.16]]}], "infrared_active_frequencies_cm-1": [76, 259, 294, 363, 383, 543], "permittivity_that_each_adds": [0.45, 0.15, 0.85, 1.43, 0.06, 0.28], "other_optical_frequencies_cm-1": [59, 143, 176, 334, 364, 597], "highest_polar_longitudinal_frequency_cm-1": 596}, "ground_state": {"method": "r²SCAN+rVV10", "program": "dft", "energy_above_hull_meV_per_atom": 38, "magnetic_order": "none"}, "notes_on_the_results": {"notes": ["Of the 3.22 that the ions add to the mean permittivity, 1.43 comes from the vibration at 363 cm⁻¹ (kinetic energy 54% Al and 45% S), 0.85 from that at 294 cm⁻¹ (69% Mg and 31% S) and 0.45 from that at 76 cm⁻¹ (61% S, 19% Al and 19% Mg). The polar vibrations' mean frequency, weighted by what each adds and taken over inverse squares, is 179 cm⁻¹.", "The lowest optical vibration's kinetic energy is 54% S and 46% Al, and the highest one's 59% Al and 41% S.", "The structure's symmetry forbids piezoelectricity.", "The remaining notes are on the crystal's structure and ground state.", "The crystal lies 38 meV per atom above another structure of this formula, a measured one (COD 1536643) in space group Pnma."]}, "run_times": {"this_property": ["r²SCAN+rVV10 finite-difference Γ-point phonons with their ground state (7 atoms, 121 k-points): 17 s on 16 vCPUs (AMD EPYC).", "r²SCAN DFPT permittivity and Born charges with their ground state (7 atoms, 121 k-points, further k-points of its own for the field's response): 24 s on 4 vCPUs (AMD EPYC).", "Together these used 6.1 vCPU-minutes."]}}